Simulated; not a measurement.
{"formula": "Ba16Re6O37", "space_group": "C2/m", "property": "point defect", "of": {"defect": "Ba vacancy", "site_is_one_of": [["Ba", "2a", 0, 0, 0], ["Ba", "2c", 0, 0, 0.5], ["Ba", "4i", 0.0929, 0, 0.2988], ["Ba", "4i", 0.1816, 0, 0.5439], ["Ba", "4i", 0.2321, 0, 0.8984], ["Ba", "4i", 0.2683, 0, 0.298], ["Ba", "4i", 0.3943, 0, 0.103], ["Ba", "4i", 0.4173, 0, 0.8546], ["Ba", "4i", 0.4578, 0, 0.3619]]}, "method": {"name": "r²SCAN supercell at one k-point, searched from several starting structures in PBEsol, corrected for its size, and set against HSE06's band edges", "program": "VASP 6.6.1, with our DFT code for the band edges and the permittivity, and pydefect 0.10.1 for the correction"}, "notes": ["The band edges are HSE06's, by our DFT code, 2.6 eV apart. Aligned by the mean electrostatic potential, HSE06's valence-band top lies 0.66 eV below r²SCAN's, and its conduction-band bottom 0.29 eV above r²SCAN's, whose gap is 1.61 eV with the supercell's settings. These values leave out spin–orbit coupling, which narrows the ground state's gap by 0.03 eV. Unless it is said below, a deep level stays put while those edges move, so its depth changes by that edge's shift.", "The remaining notes are on the crystal's structure and ground state.", "The gap in r²SCAN is typically 20 to 30% too narrow, by our tests."], "caution": "Some of these results are doubtful; see the notes after them.", "values": {"stable_charges": null, "transition_levels": null, "formation_energy_with_fermi_level_at_valence_band_top_eV": null, "formation_energy_with_fermi_level_in_mid_gap_eV": null}, "structure": {"cell": {"a": 20.68, "b": 5.887, "c": 15.692, "beta": 93.76}, "sites": [["Ba", "2a", 0, 0, 0], ["Ba", "2c", 0, 0, 0.5], ["Ba", "4i", 0.0929, 0, 0.2988], ["Ba", "4i", 0.1816, 0, 0.5439], ["Ba", "4i", 0.2321, 0, 0.8984], ["Ba", "4i", 0.2683, 0, 0.298], ["Ba", "4i", 0.3943, 0, 0.103], ["Ba", "4i", 0.4173, 0, 0.8546], ["Ba", "4i", 0.4578, 0, 0.3619], ["Re", "4i", 0.0797, 0, 0.7637], ["Re", "4i", 0.1731, 0, 0.1069], ["Re", "4i", 0.3589, 0, 0.5747], ["O", "2b", 0, 0.5, 0], ["O", "4i", 0.071, 0, 0.6413], ["O", "4i", 0.0845, 0, 0.1286], ["O", "4i", 0.0904, 0, 0.8812], ["O", "4i", 0.2622, 0, 0.0956], ["O", "4i", 0.3409, 0, 0.4534], ["O", "4i", 0.3932, 0, 0.6842], ["O", "8j", 0.0159, 0.2285, 0.7646], ["O", "8j", 0.0789, 0.2705, 0.4456], ["O", "8j", 0.1432, 0.2273, 0.7586], ["O", "8j", 0.1601, 0.2324, 0.028], ["O", "8j", 0.1851, 0.2229, 0.1948], ["O", "8j", 0.2026, 0.2745, 0.4099]], "relaxed_in": "r²SCAN", "starting_structure": "a calculated one from the Materials Project"}, "ground_state": {"method": "r²SCAN", "program": "our DFT code", "energy_above_hull_meV_per_atom": 0, "magnetic_order": "none"}, "notes_on_the_results": {"notes": ["The perfect crystal gains by a distortion that a defect or a carrier set off in another calculation, so it is probably unstable at 0 K, and these numbers are for the undistorted form.", "Charges from +2 to −2 were calculated, in a supercell of 118 atoms whose images lie 10.8 Å apart. There, at one mean-value k-point, away from Γ, VASP relaxed 16 defect structures with PBEsol, and then, with r²SCAN, the best at each charge that the defect held. A relaxation stops, often at its first step in the second functional, once it is predicted to gain under 4 meV more in the first or 8 meV in the second, and that gain is counted. One that runs out of steps may have up to 50 meV left. The size correction (after Kumagai and Oba) uses a static permittivity taken as 23 to 104 by axis. In our DFT code's perturbation theory with r²SCAN a polar vibration is imaginary, at 64i cm⁻¹, so the crystal has no static permittivity of its own, and that vibration is taken as real and very soft. Of the nine sites that Ba has, only three were calculated.", "The defect's levels aren't settled, since at a charge of −1 a run didn't finish or didn't settle, and at a charge of +2, +1 and 0 the whole cell rearranged.", "The study goes on without counting those runs of the defect, so none of the numbers below is settled. That leaves no calculated state at a charge of +2 and +1, though one there may be stable. It may lie far lower, so any formation energy below may be far too high, and any charge beyond those that were calculated is a guess. As the Fermi level rises through the gap, the defect's charge goes from 0 to −1, then −2. (0/−1) isn't settled: at a charge of 0, a state that holds its hole may be missing. (−1/−2) lies 1.11 eV above the valence-band top and 1.45 eV below the conduction-band bottom. It isn't known whether the defect can turn positive.", "At a charge of −2, its 6 nearest O (at first 2.58 to 2.94 Å away) move by up to 0.3 Å outwards and 0.1 Å inwards. At a charge of −1, with one unpaired electron and 93% of the atoms' spin on two O, its 6 nearest O (at first 2.58 to 2.94 Å away) move by up to 0.4 Å outwards and 0.1 Å inwards.", "Formation energy, not settled: 1.80 eV with the Fermi level in mid-gap (3.24 eV or less at the valence-band top and −0.77 eV at the conduction-band bottom), under the conditions of growth that favour the defect most, with a chemical potential, counted from the element at 0 K, of −5.21 eV for Ba, in equilibrium with O₂ gas at 1000 K and 1 bar and solid Ba₅Re₃O₁₆ from the Materials Project. Under the conditions that favour it least, it costs 1.11 eV more. Where the energy is below zero, the defect would form until it had moved the Fermi level.", "At a charge of −1 the defect can capture an electron from the conduction-band bottom, which frees 1.45 eV. Its luminescence isn't settled, since its levels aren't, so these numbers are only for information. The atoms then move, by 3.3 amu^½ Å in mass-weighted distance, and give 0.66 eV to phonons, so the emission peaks at 0.79 eV. Of that relaxation, 0.25 eV is the correction for the cell's size, mostly for the ions' polarisation beyond it. The motion and its forces are only those within the cell. By the forces that set off that motion, the phonons' mean energy is 39 meV, and so the Huang–Rhys factor is 17. That makes the band 0.38 eV wide at half its height in the cold, and 0.47 eV at 300 K. The two states' parabolas cross 0.24 eV up, which is the classical barrier to capture without light. Any error in HSE06's gap passes into these energies.", "At a charge of +2, +1, 0 and −1 at least one starting structure didn't settle, or rearranged the whole cell, and is left out. It didn't settle on every site, so a lower one may have been missed. At a charge of 0 or above, the vacancy's holes can bond the anions around it in many ways. So further starting structures brought those anions together, or moved one towards the empty site. The most promising new structures, if any, were also relaxed in r²SCAN, and count where it finds them clearly lower. A still lower one isn't ruled out.", "These further numbers aren't settled. States at a charge of +2 and 0 aren't counted, since the whole cell rearranged. If they are counted, then by r²SCAN's own states, at +2, 0, −1 and −2, (+2/0) lies 0.83 eV above the valence-band top, (0/−2) lies 1.25 eV above the valence-band top and the metastable (0/−1) lies 1.18 eV below the conduction-band bottom."], "on_the_method": {"known_error": "This sort of defect wasn't checked systematically, but donors' levels deeper than 0.1 eV were 0.4 eV from measured ones on average, and anion vacancies' 0.6 eV; formation energies were 0.5 eV off for Schottky and Frenkel pairs, nearly all in halides, and a like calculation of neutral oxygen vacancies was 0.8 eV off."}}, "run_times": {"this_property": ["Our DFT code, r²SCAN single point (59 atoms, 15 k-points): 13 s on 16 vCPUs (AMD EPYC).", "Our DFT code, HSE06 single point with band energies (59 atoms, 9 k-points, bands at 4 k-points): 6.1 min on 32 vCPUs (Intel Xeon).", "Our DFT code, r²SCAN single point with band energies (59 atoms, 24 k-points, bands at 4 k-points): 22 s on 16 vCPUs (AMD EPYC).", "Our DFT code, r²SCAN DFPT Γ-point phonons, permittivity and Born charges with their ground state (59 atoms, 25 k-points, further k-points of its own for the field's response): 12 min on 16 vCPUs (AMD EPYC).", "pydefect, finite-size charge corrections, 13 runs: 2 to 5 s each on 4 vCPUs, summing to 41 s.", "Its runs, timed or not, include those on the perfect crystal, and any on an element, but not those behind its hull of competing phases."]}}